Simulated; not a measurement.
{"formula": "MgMnSe2", "space_group": "R3m", "property": "lattice thermal conductivity", "of": {"temperature_K": 300}, "method": {"name": "the phonons' Boltzmann equation with three-phonon, four-phonon and isotope scattering but none by spins, and wave-like tunnelling between branches, on forces from r²SCAN+rVV10", "program": "The DFT code, phono3py 4.13 and FourPhonon 1.3, with our own scripts for the force constants", "known_error": "In our test of r²SCAN near 300 K on 44 crystals that are bonded in three dimensions, it lay typically 13% above single crystals' measured values and 50% above polycrystals', and one in ten was off by a factor of 2. None of those was a metal or a magnet, or held hydrogen."}, "notes": ["The conductivity is a mean over directions, for the perfect lattice as it is at 0 K, whether or not that survives to this temperature.", "The force constants were fitted to the forces in 108 randomly displaced supercells, with Born charges found by perturbation theory with PBEsol+U, on the crystal as relaxed in that, with a U of 3.9 eV on Mn.", "The strongest bonds set the cubic forces' share, which says little of a loosely held atom.", "The carriers' medians are weighted by the heat that each mode carries, and that of the free path needn't be the product of the other two. These medians follow whichever modes still carry the heat, so more scattering can raise them.", "Branches are counted from the lowest at each wavevector.", "The phonons' mesh has 3,249 wavevectors, and a listed mode's share of the heat is that of all its equivalent wavevectors together. The modes nearest Γ also stand for the longer waves that the mesh misses, so their shares, and those of the lowest frequencies, depend on the mesh. The four-phonon rates are sampled at random, so the lifetime and share of a mode that is scattered mostly that way can be far off.", "Tunnelling between branches is in the conductivity, and is left out of the shares of the heat and of the medians.", "The grains' walls are taken to scatter every phonon. The values by axis within one grain include tunnelling.", "The crystal is taken as perfectly ordered, and any mixing of its elements on one kind of site, as in a solid solution, would usually lower the conductivity, and greatly if their masses differ widely.", "An element's sites are numbered in the order in which the structure lists them.", "The heat capacity and the diffusivity too are the vibrations' alone.", "Wavevectors q are in the reciprocal axes of the conventional cell.", "The remaining notes are on the crystal's structure and ground state.", "Without a U, the gap in r²SCAN+rVV10 of a compound with moments on an open d shell can be several times too narrow.", "r²SCAN+rVV10 can choose the wrong magnetic order, or give one to a crystal that really has none."], "caution": "The crystal's structure or ground state is in some doubt; see the notes after the results.", "values": {"conductivity_W_per_m_K": 12, "conductivity_by_axis_W_per_m_K": {"a": 12, "b": 12, "c": 12}, "isotopically_pure_conductivity_W_per_m_K": 13, "conductivity_in_100_nm_grains_W_per_m_K": 6.0, "conductivity_by_axis_within_one_100_nm_grain_W_per_m_K": {"a": 6.4, "b": 6.4, "c": 5.1}, "frequency_below_which_heat_is_carried_in_100_nm_grains_cm-1": {"50%": 57, "90%": 108}, "percent_of_heat_by_the_lowest_three_branches_in_100_nm_grains": 63, "lattice_thermal_diffusivity_mm2_per_s": 8.1, "isochoric_heat_capacity_MJ_per_m3_K": 1.52, "heat_carriers": {"median_free_path_nm": 120, "median_speed_km_per_s": 2.2, "median_lifetime_ps": 58, "percent_of_heat_capacity_that_carries_half_the_heat": 1.5}, "frequency_below_which_heat_is_carried_cm-1": {"50%": 40, "90%": 90}, "percent_of_heat_by_frequency_cm-1": {"0 to 20": 12, "20 to 40": 38, "40 to 60": 23, "60 to 80": 12, "80 to 100": 8, "100 to 120": 3, "over 120": 4}, "percent_of_heat_by_branch": {"1": 23, "2": 31, "3": 24, "4": 10, "5": 10, "6": 2, "7 to 12": 1}, "modes_that_carry_the_most_heat": [{"branch": 3, "at": "q = (1/19, 0, 0)", "equivalent_wavevectors": 6, "frequency_cm-1": 22, "speed_km_per_s": 4.6, "lifetime_ps": 220, "percent_of_heat": 4.7}, {"branch": 3, "at": "q = (0, 0, 1/3)", "equivalent_wavevectors": 2, "frequency_cm-1": 26, "speed_km_per_s": 4.7, "lifetime_ps": 320, "percent_of_heat": 3.1}, {"branch": 3, "at": "q = (0, 1/19, 1/3)", "equivalent_wavevectors": 6, "frequency_cm-1": 32, "speed_km_per_s": 4.3, "lifetime_ps": 150, "percent_of_heat": 2.9}, {"branch": 2, "at": "q = (1/19, 0, 0)", "equivalent_wavevectors": 6, "frequency_cm-1": 10, "speed_km_per_s": 2.1, "lifetime_ps": 500, "percent_of_heat": 2.4}, {"branch": 3, "at": "q = (1/19, 0, 1/3)", "equivalent_wavevectors": 6, "frequency_cm-1": 30, "speed_km_per_s": 4.1, "lifetime_ps": 130, "percent_of_heat": 2.3}, {"branch": 3, "at": "q = (1/19, 1/19, 1/3)", "equivalent_wavevectors": 12, "frequency_cm-1": 43, "speed_km_per_s": 4.1, "lifetime_ps": 78, "percent_of_heat": 2.1}, {"branch": 2, "at": "q = (0, 1/19, 1/3)", "equivalent_wavevectors": 6, "frequency_cm-1": 18, "speed_km_per_s": 2.8, "lifetime_ps": 220, "percent_of_heat": 1.7}, {"branch": 2, "at": "q = (1/19, 0, 1/3)", "equivalent_wavevectors": 6, "frequency_cm-1": 16, "speed_km_per_s": 2.2, "lifetime_ps": 320, "percent_of_heat": 1.6}], "heat_capacity_weighted_anharmonic_linewidth_percent_of_frequency": 1.1, "cubic_forces_at_classical_thermal_displacements_percent_of_harmonic": 23, "four_phonon_percent_of_heat_carrying_phonons_scattering": 21, "tunnelling_percent_of_conductivity": 1}, "structure": {"cell": {"a": 4.156, "c": 20.371}, "sites": [["Mg", "3a", 0, 0, 0], ["Mn", "3a", 0, 0, 0.5], ["Se", "3a", 0, 0, 0.1263], ["Se", "3a", 0, 0, 0.6242]], "relaxed_in": "r²SCAN+rVV10", "starting_structure": "a calculated one from the Alexandria database"}, "ground_state": {"method": "r²SCAN+rVV10", "program": "dft", "energy_above_hull_meV_per_atom": 33, "magnetic_order": "antiferromagnetic"}, "notes_on_the_results": {"notes": ["The forces are those of the antiferromagnetic state that was calculated, at 0 K. Its spins then have less symmetry than the crystal, so the fit averages the force constants over their domains, and misses the harmonic forces by 2.0%. Heat that the spins carry is left out, and so is their scattering of phonons. That scattering would lower the lattice's part, above all where the spins are disordered. In our test at 300 K, MnF₂, MnO and MnTe, and NiO and Fe₂O₃ with a U, came out at 0.7 to 1.4 times their measured conductivities, but Cr₂O₃ at 3.4 times.", "The conductivity would be 30% higher without four-phonon scattering, and 1% lower in the relaxation-time approximation.", "Our own correction for the longest sound waves, which phono3py's mesh samples poorly, gives 10% of the conductivity.", "By the fitted force constants, the lowest optical mode at Γ is 50 cm⁻¹, moving the atoms mostly perpendicular to c, with 68% of its kinetic energy on Se (43% on Se2 and 25% on Se1), 19% on Mn and 13% on Mg; and the lowest mode of the waves that double the cell, at q = (0, 0, 3/2), is 36 cm⁻¹, moving the atoms mostly perpendicular to c, with 58% of its kinetic energy on Se (58% on Se1) and 42% on Mn. Under 40 cm⁻¹ the fit can be off by tens of cm⁻¹, and can hide a weak instability. A mode can be low because its atoms are heavy, so these shares needn't show which atom is held most loosely.", "A separate calculation of its harmonic spectrum, by frozen waves, found no imaginary mode at its own wavevectors.", "The remaining notes are on the crystal's structure and ground state.", "A non-collinear magnetic order, of which none was calculated, is likely to be lower.", "In its magnetic order, a distortion strains the crystal by up to 0.4%, which is averaged out in the structure that is given."]}, "run_times": {"this_property": ["Drawing of randomly displaced supercells: 1 s on 4 vCPUs (Intel Xeon).", "r²SCAN+rVV10 single point, 112 runs (spin-polarised): from 7 s (24 atoms, 2×2×2 k-mesh) to 1.8 min (40 atoms, 3×3×3 k-mesh) on 16 vCPUs, summing to 53 min.", "PBEsol+U single point, 2 runs (8 atoms, spin-polarised): 12 s (60 k-points) and 23 s (200 k-points) on 4 vCPUs (Intel Xeon).", "PBEsol+U relaxation (8 atoms, 60 k-points, spin-polarised, 4 steps): 15 s on 4 vCPUs (Intel Xeon).", "PBEsol+U single point with band energies (8 atoms, 200 k-points, bands at 108 k-points, spin-polarised): 17 s on 16 vCPUs (AMD EPYC).", "PBEsol+U single point with band energies (8 atoms, 200 k-points, bands at 5 k-points, spin-polarised): 29 s on 4 vCPUs (Intel Xeon).", "PBEsol+U DFPT permittivity and Born charges with their ground state (8 atoms, 80 k-points, further k-points of its own for the field's response, spin-polarised): 38 s on 16 vCPUs (Intel Xeon).", "phono3py and FourPhonon, phonon Boltzmann transport with three-phonon scattering and randomly sampled four-phonon processes, after a fit of force constants to given forces (4 atoms, 3,249 three-phonon q-points): 2.3 min on 16 vCPUs (Intel Xeon).", "Together these used 15 vCPU-hours."]}}